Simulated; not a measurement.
{"formula": "Pd8SnAs2", "space_group": "P-1", "property": "orbital make-up of the electronic states", "method": {"name": "r²SCAN, with Löwdin's projections of the states", "program": "our DFT code", "known_error": "In our tests on 61 crystals, our DFT code and VASP agreed within 0.05 eV on a centre and 1 point on a share nine times in ten, but another choice of orbitals often changes a share by 10 to 60% of itself, and typically moves a centre by 0.1 eV, or by 0.3 for an early metal's d and 0.7 for a metal's p."}, "notes": ["Our DFT code projects the states on free atoms' orbitals, made orthogonal by Löwdin's method, and our own script averages over energy, so counts and shares are approximate.", "A shell's centre is the mean energy of the middle 80% of its filled states, over all its element's atoms, and its marks are the means around their 10% and 90% points. Its count includes its share of the bonds, so a formally empty shell has one too.", "Energies are from the Fermi level, and states are counted down to −12 eV, or −17 for Sn 5s, Sn 5p, As 4s and As 4p. A shell may have gaps between its marks, so its centre is a mean and needn't be a level. Weight in a distant band can pull a mark far out, and the centre too.", "Densities of states are of both spins, and are converged to about 5%, except beside narrow peaks and in dips. Those at the Fermi level are averaged over about 0.1 eV, so beside a steep edge they take in its tail.", "The rest of the states lies in shells that aren't named, such as most elements' outer s, or in no orbital, as between the atoms. Most metals' empty p shells aren't projected on, so their neighbours' counts and shares take in part of that weight.", "These states are calculated without spin–orbit coupling, which would split Sn 5p."], "structure": {"cell": {"a": 4.803, "b": 5.724, "c": 7.257, "alpha": 111.67, "beta": 104.47, "gamma": 97.05}, "sites": [["Pd", "2i", 0.1448, 0.8921, 0.3518], ["Pd", "2i", 0.2008, 0.4194, 0.382], ["Pd", "2i", 0.2452, 0.5912, 0.9599], ["Pd", "2i", 0.3846, 0.9089, 0.7667], ["Sn", "1a", 0, 0, 0], ["As", "2i", 0.4008, 0.3068, 0.6801]], "relaxed_in": "r²SCAN", "starting_structure": "a calculated one from the Alexandria database"}, "values": {"filled_shells": {"Pd 4d": {"electrons_per_atom": 9.3, "centre_eV": -2.92, "lower_mark_eV": -5.0, "upper_mark_eV": -1.2}, "Sn 5s": {"electrons_per_atom": 1.4, "centre_eV": -8.08, "lower_mark_eV": -9.0, "upper_mark_eV": -1.8}, "Sn 5p": {"electrons_per_atom": 2.5, "centre_eV": -3.83, "lower_mark_eV": -5.9, "upper_mark_eV": -0.7}, "As 4s": {"electrons_per_atom": 1.6, "centre_eV": -11.97, "lower_mark_eV": -12.8, "upper_mark_eV": -4.2}, "As 4p": {"electrons_per_atom": 3.4, "centre_eV": -4.79, "lower_mark_eV": -6.4, "upper_mark_eV": -0.9}}, "states_at_the_fermi_level_per_eV_per_atom": 0.34, "mean_states_per_eV_per_atom_in_ranges_from_the_fermi_level": {"−1.5 to 0 eV": 0.9, "−0.3 to 0 eV": 0.44, "0 to 0.3 eV": 0.29, "0 to 1.5 eV": 0.34}, "shares_at_the_fermi_level_percent": {"Pd 4d": 54, "As 4p": 19, "Sn 5p": 10, "Sn 5s": 3, "As 4s": 2, "the rest": 12}, "states_at_the_fermi_level_per_eV_per_atom_of_its_element": {"Pd 4d": 0.26, "Sn 5s": 0.096, "Sn 5p": 0.37, "As 4s": 0.046, "As 4p": 0.35}}, "ground_state": {"method": "r²SCAN", "program": "our DFT code", "energy_above_hull_meV_per_atom": 20, "magnetic_order": "none"}, "notes_on_the_results": {"notes": ["Within 1.5 eV of the Fermi level the density of states, per eV and atom and averaged over about 0.1 eV, is highest (1.59) at −1.25 eV. Within 1.5 eV of the Fermi level it is lowest (0.29) at +0.15 eV."]}, "run_times": {"this_property": ["Our DFT code, r²SCAN single point with density of states (11 atoms, 336 k-points, 2,145-point k-mesh for the density of states): 85 s on 16 vCPUs (AMD EPYC)."]}}